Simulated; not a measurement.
{"series": "Guests making the same hops into vacancies of amorphous Ta₄N, in which only the guest changes", "guest": "In", "host": "amorphous Ta₄N", "what": "One In atom on a site of Ta, hopping into a vacancy of that site's element beside it. A real glass needn't diffuse by vacancies, which can close up, above all when it's warm.", "method": "Plane-wave PAW DFT in our DFT code, in neutral cells at the host's own lattice, with a Gaussian smearing of 0.1 eV and no vibrational terms. r²SCAN relaxed the atoms to about 0.025 eV/Å, and ran climbing-image elastic bands to 0.06, at the one k-point (¼, ¼, ¼) and without the program's default test that a top has only one unstable direction. Its energies are single points with a search for lower electronic states, on a shifted 2×2×2 mesh, with a smooth cutoff centred on 510 eV, and are extrapolated to no smearing. PBEsol and RPBE have the same structures, scaled to the host's volume in that functional, with no relaxation or search of their own, so a very low barrier can come out negative. They start from r²SCAN's state, or for a foreign guest from V to Ni afresh, with a moment on it.", "search": "The learned potential PET-MAD-S 1.6 tried 24 random vacancies, each with up to three of its nearest like atoms. 21 stayed open at both ends of a hop with a barrier, and each took its easiest such hop. r²SCAN ran 12 of them for the host's own atom, and these are among those that it confirmed. So they aren't a fair sample of all its sites, and probably favour that atom over a guest. A guest starts from that atom's band. The potential also relaxed three bowed paths for it, and r²SCAN ran the lowest that went another way, if that was about as low. Other neighbours' hops, and the vacancy's way back round the guest, weren't tried.", "definitions": "The substitution energy is that of exchanging a host atom for the guest, with both elements as reservoirs. It and the binding count from any lower state to which the host relaxed once its atom was put back (host_settled_by_eV). A vacancy's formation energy is against its own element too. The binding is positive where the guest makes the vacancy cheaper to form. The barrier is the path's top over its start. The activation over the host's own atom is the guest's barrier, less that atom's on the same hop and less the binding. An element's reference is its crystal, relaxed in each functional: body-centred tetragonal In; body-centred cubic Ta. A rate is (kT/h) exp(−barrier/kT), with that prefactor assumed, for a guest that is already at the start. It ignores the hop back, and so is no rate of diffusion. Neighbours lie within 0.45 Å of the sum of the two covalent radii. Charges and volumes are Bader's, and are null where the program warned of unstable basins at or beside the guest, and for Be, whose charges proved erratic. Moments are Hirshfeld's, and in a host that is otherwise no magnet a small one on the cell alone may be an artefact. atoms_near lists those within 3.6 Å of the guest, by their x, y and z from it in Å. band is at the one k-point, and gives each image's distance of the guest from its start in Å, and its energy in eV. Of the other bands, an unfinished one was usually stopped as too high, so its top is no saddle, and one to no well ends under 0.05 eV below its top. band's_warnings are the program's own codes. estimated_change_at_a_relaxed_volume_eV comes from the pressures and the bulk modulus, and isn't included in any value.", "lab_check": "This sort of host hasn't been checked. In metallic glasses, changes between guests in the main method's mean activation over the host's own atom missed those in measured activation energies of diffusion by 105% of their size.", "known_errors": "Sites differ, and one guest's barriers in one host scatter by a median 60% of their mean. A missed path leaves a barrier too high. Twice as many bowed paths from another seed moved 48 barriers by a mean of 0.000 eV (0.0% of their mean size). Going from the one k-point to the mesh moved 1309 barriers of voids and vacancies by a mean of 0.05 eV (5% of their mean size), and a 3×3×3 mesh then moved 16 voids' barriers by a mean of 0.02 eV (1% of their mean size). VASP's r²SCAN, on the same structures, differed from 23 barriers by a mean of 0.005 eV (0.5% of their mean size). The test of a top's order left 13 voids' barriers unchanged, 12 of them in metallic glasses. Three more, in trial cells of nitrides, gave no comparison, as the repeat found a lower start. No larger cell was tried.", "the_host": {"cells": "3 periodic cells with no surface, chosen from four or five for a low energy and no strong Bragg peak, though so small a cell can be partly ordered or demixed. Learned potentials quenched them from the melt (NEP89, under 1 GPa, at about 200 K/ps; PET-MAD-S 1.6 at about 300 K/ps), with springs to keep hot anions from pairing. The learned PET-MAD-S 1.6 annealed each briefly and kept whichever of 650 or more local disturbances, swaps of unlike atoms among them, lowered it, and r²SCAN relaxed it to about zero stress. Such a glass can still settle further, and a deposited film can be more porous, less pure or crystalline.", "atoms_in_a_cell": {"N": 20, "Ta": 80}, "in_r²SCAN_without_spin": {"density_g_cm3": 15.5, "one_cell's_rough_bulk_modulus_GPa": 220, "states_at_the_Fermi_level_per_eV_and_atom": 0.56, "mean_Bader_charges_e": {"N": -1.79, "Ta": 0.45}}}, "over_the_hops": {"on_Ta_sites": {"substitution_energy_eV": {"count": 4, "mean": {"r²SCAN": 1.56, "PBEsol": 1.6, "RPBE": 1.69}, "r²SCAN's_range": [0.83, 2.59], "r²SCAN's_standard_error": 0.37, "methods'_agreement_beyond_0.05_eV": {"on_each_member's_sign": {"agree": 4, "disagree": 0}, "on_each_pair's_order": {"agree": 5, "disagree": 0, "too_close_to_tell": 1}}}, "binding_to_the_vacancy_eV": {"count": 2, "mean": {"r²SCAN": 0.18, "PBEsol": 0.13, "RPBE": 0.19}, "r²SCAN's_range": [-0.5, 0.85], "r²SCAN's_standard_error": 0.67, "methods'_agreement_beyond_0.05_eV": {"on_each_member's_sign": {"agree": 2, "disagree": 0}, "on_each_pair's_order": {"agree": 1, "disagree": 0}}}, "barrier_eV": {"count": 2, "mean": {"r²SCAN": 0.76, "PBEsol": 0.75, "RPBE": 0.72}, "r²SCAN's_range": [0.21, 1.3], "r²SCAN's_standard_error": 0.54, "methods'_agreement_beyond_0.05_eV": {"on_each_member's_sign": {"agree": 2, "disagree": 0}, "on_each_pair's_order": {"agree": 1, "disagree": 0}}}, "activation_over_the_host's_own_atom_eV": {"count": 2, "mean": {"r²SCAN": -0.48, "PBEsol": -0.39, "RPBE": -0.49}, "r²SCAN's_range": [-1.2, 0.24], "r²SCAN's_standard_error": 0.72, "methods'_agreement_beyond_0.05_eV": {"on_each_member's_sign": {"agree": 2, "disagree": 0}, "on_each_pair's_order": {"agree": 1, "disagree": 0}}}}}, "hops": [{"hop": 1, "cell": 1, "between_sites_of": "Ta", "barrier_eV": {"r²SCAN": 1.3, "PBEsol": 1.26, "RPBE": 1.3}, "end_over_start_eV": {"r²SCAN": 0.37, "PBEsol": 0.25, "RPBE": 0.38}, "substitution_energy_eV": {"r²SCAN": 1.43, "PBEsol": 1.44, "RPBE": 1.53}, "binding_to_the_vacancy_eV": {"r²SCAN": -0.5, "PBEsol": -0.55, "RPBE": -0.43}, "activation_over_the_host's_own_atom_eV": {"r²SCAN": 0.24, "PBEsol": 0.34, "RPBE": 0.22}, "barrier_of_the_host's_own_atom_eV": {"r²SCAN": 1.56, "PBEsol": 1.47, "RPBE": 1.51}, "vacancy's_formation_energy_with_no_guest_eV": {"r²SCAN": 3.41, "PBEsol": 3.53, "RPBE": 2.99}, "log10_of_the_hop's_rate_per_s": {"100 °C": {"r²SCAN": -4.7, "PBEsol": -4.1, "RPBE": -4.6, "spread": 0.6}, "400 °C": {"r²SCAN": 3.4, "PBEsol": 3.7, "RPBE": 3.4, "spread": 0.3}}, "in_r²SCAN": {"with_no_vacancy": {"distance_from_the_site_Å": 0.4, "neighbours": {"Ta": {"count": 12, "shortest_Å": 2.78, "mean_Å": 3.12}}, "charge_e": -0.25, "volume_Å³": 19.8, "moment_μB": 0.0}, "at_the_start": {"neighbours": {"N": {"count": 1, "shortest_Å": 2.46, "mean_Å": 2.46}, "Ta": {"count": 12, "shortest_Å": 2.83, "mean_Å": 3.16}}, "charge_e": -0.02, "volume_Å³": 20.0, "moment_μB": 0.0, "atoms_near": "N -2.01 1.06 -0.94; N -0.41 -0.83 -2.63; Ta 1.95 -2.05 0.14; Ta 1.26 2.52 0.52; Ta -0.60 1.45 2.48; Ta -0.06 -1.78 2.41; Ta 2.74 0.76 -1.10; Ta -3.01 0.37 0.78; Ta -1.46 2.79 0.10; Ta -2.39 -0.55 -2.20; Ta 2.66 0.22 1.96; Ta -1.62 -2.87 0.51; Ta -0.45 -2.81 -1.97; Ta 1.64 -1.10 -2.89"}, "at_the_top": {"neighbours": {"N": {"count": 3, "shortest_Å": 2.17, "mean_Å": 2.3}, "Ta": {"count": 7, "shortest_Å": 2.72, "mean_Å": 3.11}}, "charge_e": 0.74, "volume_Å³": 17.8, "moment_μB": 0.0, "atoms_near": "N -2.13 0.06 0.42; N -0.48 -1.74 -1.29; N 1.81 0.06 -1.76; Ta 1.22 1.55 1.87; Ta 2.79 -0.20 0.18; Ta -1.64 1.94 1.57; Ta -2.55 -1.55 -0.90; Ta 1.62 -2.12 -1.62; Ta 2.31 2.16 -1.51; Ta 0.24 3.50 -0.55"}, "moving_most_across_the_top": "the guest", "at_the_end": {"neighbours": {"N": {"count": 2, "shortest_Å": 2.37, "mean_Å": 2.47}, "Ta": {"count": 11, "shortest_Å": 2.88, "mean_Å": 3.13}}, "charge_e": 0.27, "volume_Å³": 18.5, "moment_μB": 0.0}, "jump_Å": 3.09, "neighbours_left_behind": 9, "other_atoms_that_moved_over_1_Å": [], "band": [[0.0, 0.0], [0.5, 0.35], [1.0, 0.99], [1.6, 1.36], [2.1, 1.13], [2.7, 0.6], [3.1, 0.37]], "moved_with_spin": false, "rise_in_the_cell's_pressure_from_start_to_top_GPa": 0.0, "estimated_change_at_a_relaxed_volume_eV": {"barrier": 0.0}}}, {"hop": 2, "cell": 1, "between_sites_of": "Ta", "no_barrier": "From both sites the guest relaxed to within 1 Å of one place, so it makes no hop between them.", "no_binding": "The guest's places with and without the vacancy are 1.2 Å apart, so the difference between two sites might count as binding.", "doubts": ["At the start, the guest lies over 1 Å from its place in the hop of the host's own atom."], "substitution_energy_eV": {"r²SCAN": 1.4, "PBEsol": 1.48, "RPBE": 1.54}, "barrier_of_the_host's_own_atom_eV": {"r²SCAN": 0.37, "PBEsol": 0.37, "RPBE": 0.33}, "vacancy's_formation_energy_with_no_guest_eV": {"r²SCAN": 1.6, "PBEsol": 1.64, "RPBE": 1.47}, "in_r²SCAN": {"with_no_vacancy": {"distance_from_the_site_Å": 0.7, "neighbours": {"Ta": {"count": 9, "shortest_Å": 2.69, "mean_Å": 2.97}}, "charge_e": -0.3, "volume_Å³": 19.9, "moment_μB": 0.0}, "at_the_start": {"neighbours": {"Ta": {"count": 9, "shortest_Å": 2.89, "mean_Å": 3.08}}, "charge_e": -0.06, "volume_Å³": 21.0, "moment_μB": 0.0, "atoms_near": "N -2.22 0.51 -1.39; Ta 2.59 1.06 0.73; Ta -0.58 -2.75 0.78; Ta -2.42 -1.47 -0.87; Ta 2.45 -1.26 -1.13; Ta 1.56 -1.32 2.17; Ta 0.43 1.36 2.66; Ta 0.48 3.06 0.29; N 0.15 2.56 -1.92; Ta -0.29 -2.21 -2.55; Ta 2.04 1.81 -2.21; Ta -3.42 0.97 0.32; Ta -1.91 2.52 -1.71"}}}, {"hop": 3, "cell": 2, "between_sites_of": "Ta", "barrier_eV": {"r²SCAN": 0.21, "PBEsol": 0.25, "RPBE": 0.14}, "end_over_start_eV": {"r²SCAN": -0.27, "PBEsol": -0.18, "RPBE": -0.16}, "substitution_energy_eV": {"r²SCAN": 0.83, "PBEsol": 0.95, "RPBE": 1.02}, "binding_to_the_vacancy_eV": {"r²SCAN": 0.85, "PBEsol": 0.81, "RPBE": 0.81}, "activation_over_the_host's_own_atom_eV": {"r²SCAN": -1.2, "PBEsol": -1.12, "RPBE": -1.19}, "barrier_of_the_host's_own_atom_eV": {"r²SCAN": 0.56, "PBEsol": 0.56, "RPBE": 0.53}, "vacancy's_formation_energy_with_no_guest_eV": {"PBEsol": 4.45, "RPBE": 4.03}, "log10_of_the_hop's_rate_per_s": {"100 °C": {"r²SCAN": 10.0, "PBEsol": 9.5, "RPBE": 11.0, "spread": 1.5}, "400 °C": {"r²SCAN": 11.5, "PBEsol": 11.3, "RPBE": 12.1, "spread": 0.8}}, "in_r²SCAN": {"with_no_vacancy": {"distance_from_the_site_Å": 0.2, "neighbours": {"N": {"count": 1, "shortest_Å": 2.55, "mean_Å": 2.55}, "Ta": {"count": 11, "shortest_Å": 2.77, "mean_Å": 3.05}}, "charge_e": -0.43, "volume_Å³": 20.1, "moment_μB": 0.0}, "at_the_start": {"neighbours": {"N": {"count": 1, "shortest_Å": 2.45, "mean_Å": 2.45}, "Ta": {"count": 7, "shortest_Å": 2.75, "mean_Å": 2.94}}, "charge_e": -0.24, "volume_Å³": 22.1, "moment_μB": 0.0, "atoms_near": "N 2.03 0.49 1.28; Ta -1.87 0.70 -1.89; Ta -0.09 -2.80 0.51; Ta 0.69 2.11 -1.90; Ta 0.91 -0.43 2.78; Ta 2.84 0.56 -0.63; Ta -2.06 -0.97 1.91; Ta -1.08 1.64 2.46; N -0.18 3.03 1.26; N 1.07 -2.95 -1.60; Ta -1.57 3.21 -0.29; Ta 2.74 -2.27 -0.56"}, "at_the_top": {"neighbours": {"Ta": {"count": 9, "shortest_Å": 2.72, "mean_Å": 3.12}}, "charge_e": -0.15, "volume_Å³": 22.1, "moment_μB": 0.0, "atoms_near": "Ta -2.07 1.36 -1.11; Ta -0.24 -2.34 1.40; N 0.95 -2.48 -0.86; Ta 2.69 1.09 0.14; Ta 0.47 2.68 -1.06; N 1.88 1.01 2.01; Ta 2.58 -1.76 0.23; Ta -2.69 -1.79 0.00; Ta -2.18 -0.44 2.65; Ta 0.73 0.09 3.41; Ta -1.99 -0.85 -2.76"}, "moving_most_across_the_top": "the guest", "at_the_end": {"neighbours": {"N": {"count": 1, "shortest_Å": 2.34, "mean_Å": 2.34}, "Ta": {"count": 11, "shortest_Å": 2.89, "mean_Å": 3.13}}, "charge_e": 0.02, "volume_Å³": 20.3, "moment_μB": 0.0}, "jump_Å": 2.26, "neighbours_left_behind": 4, "other_atoms_that_moved_over_1_Å": [], "band": [[0.0, 0.0], [0.3, 0.04], [0.5, 0.1], [0.9, 0.16], [1.3, 0.09], [1.7, -0.12], [2.0, -0.3], [2.3, -0.38]], "moved_with_spin": false, "rise_in_the_cell's_pressure_from_start_to_top_GPa": 0.13, "estimated_change_at_a_relaxed_volume_eV": {"barrier": 0.0}}}, {"hop": 4, "cell": 3, "between_sites_of": "Ta", "no_barrier": "From both sites the guest relaxed to within 1 Å of one place, so it makes no hop between them.", "no_binding": "The guest's places with and without the vacancy are 2.9 Å apart, so the difference between two sites would count as binding.", "doubts": ["At the start, the guest lies over 1 Å from its place in the hop of the host's own atom."], "substitution_energy_eV": {"r²SCAN": 2.59, "PBEsol": 2.53, "RPBE": 2.66}, "barrier_of_the_host's_own_atom_eV": {"r²SCAN": 0.63, "PBEsol": 0.56, "RPBE": 0.64}, "vacancy's_formation_energy_with_no_guest_eV": {"r²SCAN": 2.87, "PBEsol": 2.98, "RPBE": 2.57}, "in_r²SCAN": {"with_no_vacancy": {"distance_from_the_site_Å": 0.1, "neighbours": {"N": {"count": 2, "shortest_Å": 2.24, "mean_Å": 2.25}, "Ta": {"count": 10, "shortest_Å": 2.69, "mean_Å": 2.94}}, "charge_e": -0.28, "volume_Å³": 18.2, "moment_μB": 0.0}, "at_the_start": {"neighbours": {"N": {"count": 1, "shortest_Å": 2.32, "mean_Å": 2.32}, "Ta": {"count": 10, "shortest_Å": 2.9, "mean_Å": 3.12}}, "charge_e": -0.04, "volume_Å³": 20.9, "moment_μB": 0.0, "atoms_near": "N 0.10 -2.25 0.57; Ta 1.43 2.52 0.14; N -1.39 1.44 -2.19; Ta -1.44 2.58 -0.46; Ta 0.94 -2.08 -2.06; Ta 1.85 0.45 2.43; Ta -2.03 -2.33 0.43; Ta 3.01 0.05 -0.92; Ta -0.65 1.96 2.40; Ta 2.32 -2.07 0.65; Ta 0.90 1.82 -2.49; Ta -1.28 -0.42 -3.01; N -2.02 0.37 2.90; Ta -3.28 0.71 1.28"}}}], "run_times": ["r²SCAN relaxations and elastic bands in our DFT code, for a hop into a vacancy, 7 runs (99 atoms): 20 to 48 s each on one H100.", "searches for lower electronic states, and single points in r²SCAN, PBEsol and RPBE, in our DFT code, 6 runs (99 to 100 atoms): 51 to 147 s each on one H200.", "a search for paths on the learned potential PET-MAD-S 1.6, 4 runs (99 atoms): 29 to 395 s each on 4 vCPUs (Intel Xeon).", "searches for lower electronic states, and single points in r²SCAN, PBEsol and RPBE, in our DFT code, 9 runs (99 to 100 atoms): 53 to 170 s each on one H100.", "r²SCAN relaxations in our DFT code, of a guest on the host's site, 4 runs (100 atoms): 453 to 730 s each on 8 vCPUs (Intel Xeon).", "r²SCAN relaxations and elastic bands in our DFT code, for a hop into a vacancy (99 atoms): 36 s on one H200.", "r²SCAN relaxation of an element's crystal in our DFT code, 2 runs (1 atoms): 11 to 19 s each on 8 vCPUs (AMD EPYC).", "PBEsol relaxation of an element's crystal in our DFT code, 2 runs (1 atoms): 8 to 16 s each on 8 vCPUs (AMD EPYC).", "RPBE relaxation of an element's crystal in our DFT code, 2 runs (1 atoms): 9 to 20 s each on 8 vCPUs (AMD EPYC)."]}